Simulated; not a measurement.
{"formula": "Ba6Y2Ti4O17", "space_group": "P6_3/mmc", "property": "relaxed structure and formation energy", "method": {"name": "r²SCAN", "program": "dft", "known_error": "On oxides and halides in our tests, it missed measured formation enthalpies by 0.07 eV per atom and volumes by 1% on average. Its competing phases and elements may have used any of our builds. Put on one zero, their energies agreed within 0.13 meV per atom in nine of ten, but about one magnetic run in fifty ended in another state."}, "notes": ["A learned potential took the relaxation's first steps, and DFT finished it. No distortion of lower symmetry was looked for, except any that an order of spins or orbitals brings, so the crystal may be unstable against one.", "The hull is built from a list of measured and predicted phases of these elements, in the same method. Most of those were relaxed by a learned potential and then loosely by DFT, which in a few left the potential's cell as it was.", "In our tests the cohesive energies of 22 transition metals missed by 0.4 eV per atom on average, and a compound carries its elements' errors in proportion.", "A label such as Ba1 counts that element's sites, in the structure's order.", "The formation energy is relative to bcc Ba, hcp Y (ferromagnetic in r²SCAN, unlike the real metal; the moments lower that metal by about 40 meV per Y atom), ω-Ti (lower in r²SCAN than its usual form) and O₂ molecules.", "Our list of phases has no other structure of this formula, so none was compared.", "In a wide-gap oxide of Ti, V, Nb, Ta, Mo or W, the gap in r²SCAN is typically 0 to 15% below the measured edge of absorption, by our tests."], "structure": {"cell": {"a": 5.934, "c": 29.719}, "sites": [["Ba", "2a", 0, 0, 0], ["Ba", "2b", 0, 0, 0.25], ["Ba", "4f", "1/3", "2/3", 0.0897], ["Ba", "4f", "1/3", "2/3", 0.6843], ["Y", "4e", 0, 0, 0.1268], ["Ti", "4f", "1/3", "2/3", 0.2039], ["Ti", "4f", "1/3", "2/3", 0.5543], ["O", "4f", "1/3", "2/3", 0.005], ["O", "6h", 0.4819, 0.9638, 0.25], ["O", "12k", 0.1681, 0.3362, 0.5772], ["O", "12k", 0.1757, 0.3514, 0.1698]], "relaxed_in": "r²SCAN", "before_relaxation": {"source": "a measured one from the Crystallography Open Database", "space_group": "P6_3/mmc", "cell": {"a": 5.931, "c": 29.524}, "sites": [["Ba", "2a", 0, 0, 0], ["Ba", "2b", 0, 0, 0.25], ["Ba", "4f", "1/3", "2/3", 0.0881], ["Ba", "4f", "1/3", "2/3", 0.6828], ["Y", "4e", 0, 0, 0.1269], ["Ti", "4f", "1/3", "2/3", 0.2039], ["Ti", "4f", "1/3", "2/3", 0.5549], ["O", "4f", "1/3", "2/3", 0.0041], ["O", "6h", 0.4788, 0.9576, 0.25], ["O", "12k", 0.1689, 0.3378, 0.578], ["O", "12k", 0.1755, 0.351, 0.1687]]}}, "values": {"formation_energy_eV_per_atom": -3.438, "energy_above_hull_meV_per_atom": 0, "cohesive_energy_eV_per_atom": 6.46, "band_gap_eV": 3.22, "gap_is_direct": true, "least_direct_gap_eV": 3.22, "density_g_per_cm3": 5.37, "volume_Å3_per_atom": 15.63, "magnetic_order": "none", "dimensions_of_bonding": 3, "is_polar": false, "nearest_neighbours_Å": {"Ti–O": 1.76, "Y–O": 2.21, "Ba–O": 2.52}, "neighbours": {"Ba1": "12 O (6 at 2.87 and 6 at 3.43 Å)", "Ba2": "12 O (6 at 2.97 and 6 at 2.99 Å) [BaO₁₂ anticuboctahedron]", "Ba3": "10 O (1 at 2.52, 3 at 2.88 and 6 at 2.99 Å)", "Ba4": "12 O (3 at 2.72, 6 at 3.00 and 3 at 3.61 Å) and 3 Ti at 3.47 Å [BaO₁₂ cuboctahedron]", "Y": "6 O (3 at 2.21 and 3 at 2.27 Å) [YO₆ octahedron, angles 82 to 94°]", "Ti1": "6 O (3 at 1.91 and 3 at 2.05 Å) [TiO₆ octahedron, angles 80 to 95°]", "Ti2": "4 O (1 at 1.76 and 3 at 1.83 Å) [TiO₄ tetrahedron]", "O1": "1 Ti at 1.76 Å and 4 Ba (1 at 2.52 and 3 at 3.43 Å)", "O2": "2 Ti at 2.05 Å (84° apart) and 4 Ba (2 at 2.72 and 2 at 2.97 Å)", "O3": "1 Ti at 1.83 Å, 1 Y at 2.27 Å and 4 Ba (1 at 2.87, 2 at 2.99 and 1 at 3.61 Å)", "O4": "1 Ti at 1.91 Å, 1 Y at 2.21 Å and 4 Ba (1 at 2.88, 1 at 2.99 and 2 at 3.00 Å)"}, "shortest_distances_of_other_pairs_Å": {"Ti–Ti": 2.74, "Ba–Ti": 3.39, "Ba–Y": 3.6, "Ba–Ba": 3.9}, "lowest_mixture_of_other_formulas": [{"formula": "Ba2TiO4", "space_group": "P2_1/c", "share_of_atoms": 0.483, "formation_energy_eV_per_atom": -3.286, "structure_is_from": "the Materials Project"}, {"formula": "BaTiO3", "space_group": "R3m", "share_of_atoms": 0.345, "formation_energy_eV_per_atom": -3.408, "structure_is_from": "the Materials Project"}, {"formula": "Y2O3", "space_group": "Ia-3", "share_of_atoms": 0.172, "formation_energy_eV_per_atom": -3.871, "structure_is_from": "the Materials Project"}], "energy_above_that_mixture_meV_per_atom": -9}, "measured": ["Measured at an unlisted temperature: a = 5.931 Å and c = 29.524 Å (Kuang et al., Chemistry of Materials 14, 4359, 2002; COD 4002506). The relaxed volume is 0.8% larger. In the measured cell, the relaxed fractional coordinates put every atom within 0.05 Å of its measured place.", "Measured: volume 15.50 Å³/atom (diffraction)."], "notes_on_the_results": {"notes": ["Through its 10 to 12 O, each Ba shares faces with 6 to 7 Ba, 2 to 3 Y and 0 to 6 Ti, edges with 0 to 6 Ba and 0 to 6 Ti, and corners with 6 to 12 Ba and 0 to 3 Ti. Through its 6 O, Y shares faces with 8 Ba, and corners with 6 Ti. Through its 6 O, Ti1 shares faces with 7 Ba and 1 Ti, and corners with 3 Ba and 3 Y. Through its 4 O, Ti2 shares a face with 1 Ba, edges with 6 Ba, and corners with 1 Ba and 3 Y.", "The relaxed crystal is itself among the listed phases, one from the Materials Project, and the Materials Project or the COD lists a sample in its space group.", "No moments survive from a start with parallel spins.", "The band gap is direct, at Γ."]}, "run_times": {"relaxation_and_ground_state": ["The learned potential PET-MAD, first guess at the structure, which DFT may not use (58 atoms): 14 s on 4 vCPUs (AMD EPYC).", "r²SCAN single point (58 atoms, 16 k-points, spin-polarised): 45 s on 4 vCPUs (AMD EPYC 9R14).", "r²SCAN single point (58 atoms, 98 k-points): 39 s on 16 vCPUs (Intel Xeon).", "r²SCAN relaxation (58 atoms, 16 k-points, 7 steps): 12 s on 16 vCPUs (AMD EPYC).", "r²SCAN single point with band energies, 2 runs (58 atoms, 16 k-points): 9 s (bands at 3 k-points) and 23 s (bands at 26 k-points) on 16 vCPUs (AMD EPYC).", "Together these used 26 vCPU-minutes."]}}